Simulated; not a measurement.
{"formula": "AgTaO2F2", "space_group": "P2_1/m", "property": "band gap under pressure", "method": {"name": "r²SCAN, from cells of slightly less and more volume with the shape and atoms relaxed, at 0 K", "program": "dft", "known_error": "In our tests of r²SCAN on nine mostly stiff crystals without moments, the gap's dE/d ln V was on average 1.0 eV from the measured one and its dE/dP 7 meV per GPa, though a soft crystal's error per GPa can be many times that."}, "notes": ["The slopes leave out spin–orbit coupling, which can change them.", "The remaining notes are on the crystal's structure and ground state.", "r²SCAN puts Cu's and Ag's filled d levels too high, so such a compound's gap is typically 0.8 to 1.5 eV too narrow, and can close."], "caution": "Some of these results are doubtful; see the notes after them.", "structure": {"cell": {"a": 6.184, "b": 3.795, "c": 7.375, "beta": 86.86}, "sites": [["Ag", "2e", 0.1228, 0.25, 0.3874], ["Ta", "2e", 0.3448, 0.25, 0.8616], ["O", "2e", 0.1549, 0.25, 0.6881], ["O", "2e", 0.5944, 0.25, 0.0902], ["F", "2e", 0.1421, 0.25, 1.0703], ["F", "2e", 0.6052, 0.25, 0.6981]], "relaxed_in": "r²SCAN", "starting_structure": "a calculated one from the Open Quantum Materials Database"}, "values": {"gap_slope_with_pressure_meV_per_GPa": -4.3, "gap_slope_with_log_volume_eV": 0.24, "least_direct_gap_slope_with_log_volume_eV": -0.24, "hydrostatic_bulk_modulus_GPa": 55.2}, "ground_state": {"method": "r²SCAN", "program": "dft", "energy_above_hull_meV_per_atom": 19, "band_gap_eV": 3.02, "band_gap_with_spin_orbit_eV": 2.95, "magnetic_order": "none"}, "notes_on_the_results": {"notes": ["With 2% less and more volume (steps of 0.02 in ln V), and the shape and atoms relaxed, the pressure changes by +1.18 and −1.03 GPa, which is a bulk modulus of 55.2 GPa. Each 1% of volume changes a by 0.90%, b by 0.09% and c by −0.01%, and the angles too.", "The r²SCAN gap changes by −5 meV when squeezed and by +5 meV when stretched, so dE/d ln V is 0.24 eV and dE/dP is −4.3 meV per GPa.", "The least direct gap changes by +5 meV when squeezed and by −4 meV when stretched, so its dE/d ln V is −0.24 eV and its dE/dP is 4.3 meV per GPa.", "A slope of under 1 eV in the volume is within the method's error, so even its sign is unsure.", "The remaining notes are on the crystal's structure and ground state.", "The crystal's relaxation moved far from the starting structure."]}, "run_times": {"this_property": ["r²SCAN relaxation in a fixed cell, 9 runs (12 atoms, 210 k-points): from 7 s (1 step) to 20 s (6 steps) on 16 vCPUs (AMD EPYC), summing to 2.2 min.", "r²SCAN single point with band energies, 3 runs (12 atoms): from 12 s (60 k-points, bands at 73 k-points) to 16 s (60 k-points, bands at 72 k-points) on 4 vCPUs (AMD EPYC), summing to 41 s.", "Together these used 38 vCPU-minutes."]}}